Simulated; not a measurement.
{"formula": "CoTe2I", "space_group": "P-1", "property": "optical response and colour of a metal", "method": {"name": "r²SCAN+rVV10", "program": "dft", "known_error": "In our tests on 21 metals, its reflectance near 633 nm missed the measured one by 4 percentage points in the median, but by 19 to 28 in copper, TiN and AuAl₂, and in an earlier test by 38 in VN."}, "notes": ["The spectrum is that of independent particles, without local fields or spin–orbit coupling. The free electrons' damping isn't calculated, but taken as 0.1 eV. The transitions between bands are smeared by 0.1 eV, and their lifetimes, which would smooth peaks and dips, are left out.", "A reflectance is a flat surface's at normal incidence, and the colour is that of its mirror reflection in daylight. They and ε are means over polarisations. The film is free-standing and has that mean ε, and the sunlight is AM1.5G. The sphere is far smaller than the wavelength, and a value for a range is a mean over photon energy.", "Local fields would change ε most for light polarised perpendicular to its layers.", "The lowest plasmon is taken as the first energy at which ε₁ rises through zero with an ε₂ under 2, or under 5 if that zero is sharp. The strongest peak of energy loss can lie far higher. Over 8 eV ε₁ often grazes zero, so the plasmon can be many eV wide, and another zero could have counted. Its energy hasn't been tested against measurement."], "caution": "The crystal's structure or ground state is in some doubt; see the notes after the results.", "values": {"unscreened_plasma_energy_of_free_electrons_eV": 2.83, "least_unscreened_plasma_energy_over_polarisations_eV": 1.31, "polarisation_of_plasmon_and_onset": "in the direction in which the crystal conducts best", "lowest_plasmon_eV": 18.72, "interband_onset_eV": null, "reflectance_percent": {"450 nm": 43, "550 nm": 48, "633 nm": 48, "650 nm": 48}, "permittivity_at_633_nm": {"ε1": 5.5, "ε2": 15}, "interband_ε2": {"0.5 eV": 34, "0.75 eV": 21, "1 eV": 15, "1.25 eV": 15, "1.5 eV": 15, "2 eV": 15, "3 eV": 9.9, "5 eV": 4.7}, "colour_CIELAB": {"L*": 75, "a*": -1, "b*": 4, "C*": 5}, "sunlight_absorbed_by_an_opaque_piece_percent": 52, "daylight_through_a_10_nm_film_percent": 29, "width_of_hyperbolic_range_eV": 0.0, "absorption_of_a_small_sphere_in_water_um2_per_um3": {"400 to 700 nm": 18, "700 to 1350 nm": 5.8}, "mean_interband_ε2_from_800_to_2500_nm": 18}, "structure": {"cell": {"a": 3.843, "b": 6.724, "c": 8.603, "alpha": 80.4, "beta": 84.17, "gamma": 72.86}, "sites": [["Co", "2i", 0.1898, 0.1865, 0.3449], ["Te", "2i", 0.1766, 0.0787, 0.6376], ["Te", "2i", 0.4455, 0.5513, 0.6564], ["I", "2i", 0.2354, 0.2409, 0.039]], "relaxed_in": "r²SCAN+rVV10", "starting_structure": "a calculated one from the Alexandria database"}, "ground_state": {"method": "r²SCAN+rVV10", "program": "dft", "energy_above_hull_meV_per_atom": 52, "magnetic_order": "none"}, "notes_on_the_results": {"notes": ["The free electrons' plasma energy is 2.83 eV (3.8 at 46° from a, 2.9 at 29° from b and 1.3 nearly perpendicular to the ab plane). The plasmon is given for light polarised in the direction in which the crystal conducts best. That polarisation's ε₁ first rises through zero at 1.41 eV, but with an ε₂ of 18 that is too damped to count as a plasmon. The lowest zero that is sharp, or has little loss, is the plasmon at 18.72 eV.", "For light polarised in the direction in which the crystal conducts best, the ε₂ of the transitions between bands is already over 1 at 0.3 eV, the lowest energy that is looked at, so no onset is given. A clear window, in which it stays under 1 just above the plasmon, is looked for only where the plasmon lies under 5 eV.", "At 633 nm, by axis, ε is −0.73 + 15i at 44° from a, 0.83 + 15i at 28° from b and 16 + 15i at 3° from c. Depending on the polarisation, the reflectance runs from 45 to 50%, a contrast of 5 points.", "Between 0.5 and 5 eV, a small sphere of it in water absorbs with its most prominent peak at 4.80 eV, where its cross-section for each volume is 74 μm² per μm³ and ε is −1.1 + 3.8i for the polarisation that absorbs most. The sphere's plasmon needs ε₁ near −3.5 and a small ε₂.", "From 1.61 eV to 3.82 eV, ε₁ is negative for one polarisation and positive for another, and that is the widest of several such stretches. But to count as hyperbolic it has to be larger in size than ε₂ in both, and no such range is 0.05 eV wide. Within that stretch it comes nearest at 2.84 eV, where ε is −2.5 + 9.0i at 29° from a and 4.1 + 12i at 24° from c.", "The remaining notes are on the crystal's structure and ground state.", "The crystal's relaxation moved far from the starting structure."]}, "run_times": {"this_property": ["r²SCAN+rVV10 single point with independent-particle optics (8 atoms, 330 k-points, 165-point k-mesh for the optics, 135 bands, k·p interpolation between the k-points): 89 s on 16 vCPUs (Intel Xeon)."]}}